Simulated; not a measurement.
{"series": "Pt(CH2CHCH2)(CH2CHCH)* → Pt(CH2CHCH2)* + CH2CHCH*, on the clean faces of conductors", "what_changes": "the face", "about": "These values are gathered from the members' own records, and the series may have further members that aren't given here. A pair of members is compared in the methods that have both. The methods disagree on it if two put it in opposite orders, each by more than any stated margin, and it's otherwise too close to tell if one is within that margin. Signs are counted likewise. A percentage is null where the mean size is within the margin. Agreement between methods doesn't show that they're right.", "quantities": [{"quantity": "the reaction's energy, in eV", "methods_and_checks": ["Plane-wave PAW DFT. rev-vdW-DF2 made the structures and vibrations, from starts that learned potentials proposed, and r²SCAN+rVV10, optB88-vdW and RPBE are single points on those structures. optB88-vdW is close kin to rev-vdW-DF2, so their agreement shows little, and RPBE has no dispersion, so it binds large fragments too weakly. A star marks what is adsorbed. Each fragment is alone in its cell on a clean face, where a film that grows is crowded and rough. Energies are electronic, with no zero-point energy unless they say so. Against 9 binding energies of H, O and small molecules on Ru, Rh and Ir, derived from measurements, the mean absolute error was 0.33 eV (29% of the mean size) in rev-vdW-DF2, 0.49 (43%) in r²SCAN+rVV10, 0.33 (29%) in optB88-vdW and 0.29 (25%) in RPBE. In rev-vdW-DF2, all of them were too strong. RPBE's error is mostly that of NH₃ and two alkanes, which it binds too weakly or not at all. In rev-vdW-DF2, 7 differences between them of over 0.2 eV (0.61 on average) were 25% off, and 100% had the right sign. So rev-vdW-DF2 missed our pass mark (0.2 eV and 25%, with differences under 50% off and 85% right in sign). Trends between faces are barely tested. No measured case had a halogen, a precursor or a large ligand, or was on Mo or a compound. In all 26 whole reactions that were checked against tabulated enthalpies (of metal halides, carbonyls and RuO₄), all four methods put the way from the gaseous precursor to the film too far uphill, by a mean 1.6 to 1.9 eV a molecule (47% to 57% of the mean size). Their spread doesn't show this error, and how it's shared among the steps is unknown."], "members": [{"member": "Pt(111)", "rev-vdW-DF2": -0.1, "r²SCAN+rVV10": -0.11, "optB88-vdW": -0.09, "RPBE": -0.13}, {"member": "PtSi(011)", "rev-vdW-DF2": -0.19, "r²SCAN+rVV10": -0.26, "optB88-vdW": -0.2, "RPBE": -0.34}], "agreement": {"margin": 0.05, "all methods but RPBE": {"on_each_member's_sign": {"agree": 2, "disagree": 0}, "on_each_pair's_order": {"agree": 1, "disagree": 0}}, "all methods": {"on_each_member's_sign": {"agree": 2, "disagree": 0}, "on_each_pair's_order": {"agree": 1, "disagree": 0}}, "r²SCAN+rVV10 against rev-vdW-DF2": {"on_each_member's_sign": {"agree": 2, "disagree": 0}, "on_each_pair's_order": {"agree": 1, "disagree": 0}, "mean_difference": -0.04, "mean_absolute_difference_as_percent_of_the_mean_size": 27.6, "mean_absolute_difference_in_changes_between_members_as_percent_of_their_mean_size": 66.7}, "optB88-vdW against rev-vdW-DF2": {"on_each_member's_sign": {"agree": 2, "disagree": 0}, "on_each_pair's_order": {"agree": 1, "disagree": 0}, "mean_difference": 0.0, "mean_absolute_difference_as_percent_of_the_mean_size": 6.9, "mean_absolute_difference_in_changes_between_members_as_percent_of_their_mean_size": 22.2}, "RPBE against rev-vdW-DF2": {"on_each_member's_sign": {"agree": 2, "disagree": 0}, "on_each_pair's_order": {"agree": 1, "disagree": 0}, "mean_difference": -0.09, "mean_absolute_difference_as_percent_of_the_mean_size": 62.1, "mean_absolute_difference_in_changes_between_members_as_percent_of_their_mean_size": 133.3}}}, {"quantity": "the barrier, as the rise from the reactants to the highest of them, the top and the products, in eV", "methods_and_checks": ["Plane-wave PAW DFT. rev-vdW-DF2 made the structures and vibrations, from starts that learned potentials proposed, and r²SCAN+rVV10, optB88-vdW and RPBE are single points on those structures. optB88-vdW is close kin to rev-vdW-DF2, so their agreement shows little, and RPBE has no dispersion, so it binds large fragments too weakly. A star marks what is adsorbed. Each fragment is alone in its cell on a clean face, where a film that grows is crowded and rough. Energies are electronic, with no zero-point energy unless they say so. Against 15 barriers of small molecules on Ru, Rh, Ir and NiAl, derived from measurements (three are those of functionals that match molecular beams, one of them RPBE), the mean absolute error was 0.41 eV (46% of the mean size) in rev-vdW-DF2, 0.50 (55%) in r²SCAN+rVV10, 0.35 (39%) in optB88-vdW and 0.16 (18%) in RPBE. On average rev-vdW-DF2 put the 7 from the gas 0.56 eV (77%) too low, the 5 splittings on the surface 0.29 eV (31%) too low and the 3 recombinations 0.28 eV (22%) too high. In rev-vdW-DF2, 29 differences between them of over 0.2 eV (0.87 on average) were 58% off, and 86% had the right sign. So rev-vdW-DF2 missed our pass mark (0.2 eV and 25%, with differences under 50% off and 85% right in sign). RPBE met it. Trends between faces are barely tested. No measured case had a halogen, a precursor or a large ligand, or was on Mo or a silicide. In all 26 whole reactions that were checked against tabulated enthalpies (of metal halides, carbonyls and RuO₄), all four methods put the way from the gaseous precursor to the film too far uphill, by a mean 1.6 to 1.9 eV a molecule (47% to 57% of the mean size). Their spread doesn't show this error, and how it's shared among the steps is unknown."], "members": [{"member": "Pt(111)", "rev-vdW-DF2": 0.34, "r²SCAN+rVV10": 0.37, "optB88-vdW": 0.34, "RPBE": 0.38}, {"member": "PtSi(011)", "rev-vdW-DF2": 0.36, "r²SCAN+rVV10": 0.44, "optB88-vdW": 0.37, "RPBE": 0.44}], "agreement": {"margin": 0.05, "all methods but RPBE": {"on_each_member's_sign": {"agree": 2, "disagree": 0}, "on_each_pair's_order": {"agree": 0, "disagree": 0, "too_close_to_tell": 1}}, "all methods": {"on_each_member's_sign": {"agree": 2, "disagree": 0}, "on_each_pair's_order": {"agree": 0, "disagree": 0, "too_close_to_tell": 1}}, "r²SCAN+rVV10 against rev-vdW-DF2": {"on_each_member's_sign": {"agree": 2, "disagree": 0}, "on_each_pair's_order": {"agree": 0, "disagree": 0, "too_close_to_tell": 1}, "mean_difference": 0.055, "mean_absolute_difference_as_percent_of_the_mean_size": 15.7, "mean_absolute_difference_in_changes_between_members_as_percent_of_their_mean_size": null}, "optB88-vdW against rev-vdW-DF2": {"on_each_member's_sign": {"agree": 2, "disagree": 0}, "on_each_pair's_order": {"agree": 0, "disagree": 0, "too_close_to_tell": 1}, "mean_difference": 0.005, "mean_absolute_difference_as_percent_of_the_mean_size": 1.4, "mean_absolute_difference_in_changes_between_members_as_percent_of_their_mean_size": null}, "RPBE against rev-vdW-DF2": {"on_each_member's_sign": {"agree": 2, "disagree": 0}, "on_each_pair's_order": {"agree": 0, "disagree": 0, "too_close_to_tell": 1}, "mean_difference": 0.06, "mean_absolute_difference_as_percent_of_the_mean_size": 17.1, "mean_absolute_difference_in_changes_between_members_as_percent_of_their_mean_size": null}}}]}